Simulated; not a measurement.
{"formula": "Rh2TiSn", "space_group": "I4/mmm", "property": "relaxed structure and ground state", "method": {"name": "r²SCAN", "program": "dft", "spin_orbit_shift_from": {"band gap": "r²SCAN+SOC", "formation energy": "r²SCAN+SOC"}, "in_general": "The crystal is relaxed with density functional theory in a plane-wave PAW code, using r²SCAN, a meta-GGA functional, with spin. DFT starts from a learned potential's guess (PET-MAD or PET-OMat) where that lies near the starting structure, and from the starting structure too where the guess goes far. A few collinear magnetic orders are tried wherever a moment survives, and the relaxation keeps the starting symmetry unless such an order lowers it. All this is at 0 K, for perfectly ordered crystals, without zero-point energy, spin–orbit coupling, a Hubbard U or long-range dispersion forces.", "caveats": ["Grey tin, the reference for Sn, really lies about 0.02 eV per atom below white tin, the metal (Mehl et al., arXiv:2010.07168), and r²SCAN makes that 0.13. So a metal's formation energy can be about 0.1 eV too high for each Sn atom, as our fit to measured intermetallics also finds, with a wide scatter. That changes its energy above competing phases only as far as elemental Sn is one of those competing phases."]}, "notes": ["Grey tin, the reference for Sn, really lies about 0.02 eV per atom below white tin, the metal (Mehl et al., arXiv:2010.07168), and r²SCAN makes that 0.13. So a metal's formation energy can be about 0.1 eV too high for each Sn atom, as our fit to measured intermetallics also finds, with a wide scatter. That changes its energy above competing phases only as far as elemental Sn is one of those competing phases."], "values": {"volume_Å3_per_atom": 15.51, "density_g_per_cm3": 9.96, "formation_energy_eV_per_atom": -0.783, "cohesive_energy_eV_per_atom": 5.49, "band_gap_eV": 0.0, "formation_energy_with_spin_orbit_eV_per_atom": -0.78, "band_gap_with_spin_orbit_eV": 0.0, "magnetic_order": "none"}, "structure": {"cell": {"a": 4.12, "c": 7.311}, "sites": [["Rh", "4d", 0, 0.5, 0.25], ["Ti", "2a", 0, 0, 0], ["Sn", "2b", 0, 0, 0.5]], "relaxed_in": "r²SCAN", "starting_structure": "a calculated one from the Open Quantum Materials Database", "before_relaxation": {"space_group": "I4/mmm", "cell": {"a": 4.146, "c": 7.364}, "sites": [["Rh", "4d", 0, 0.5, 0.25], ["Ti", "2a", 0, 0, 0], ["Sn", "2b", 0, 0, 0.5]]}}, "notes_on_the_results": {"notes": ["Relaxed Rh₂TiSn: space group I4/mmm, 4 atoms in the primitive cell, 15.51 Å³ per atom, 9.96 g/cm³", "Neighbours: Rh has 4 Ti at 2.75 Å, 4 Sn at 2.75 Å and 4 Rh at 2.91 Å [cuboctahedron]. Ti has 8 Rh at 2.75 Å and 4 Sn at 2.91 Å [cuboctahedron]. Sn has 8 Rh at 2.75 Å and 4 Ti at 2.91 Å [cuboctahedron].", "Formation energy: −0.783 eV per atom, from fcc Rh (space group Fm-3m), ω-Ti (space group P6/mmm, lower in r²SCAN than its usual form) and grey Sn (space group Fd-3m).", "Magnetism: no moments. No lower state came from starting with parallel or opposed spins.", "Band gap (r²SCAN): none, so it is a metal. The density of states at the Fermi level, averaged over about 0.1 eV, is 0.38 per eV per atom.", "In r²SCAN it is a metal with spin–orbit coupling and without it. The coupling lowers the density of states at the Fermi level by 0.02 per eV per atom, to 0.36.", "In r²SCAN the coupling raises the formation energy by 0.003 eV per atom, to −0.780."]}, "run_times": {"this_calculation": ["The learned potential PET-MAD, first guess at the structure, which DFT may not use (4 atoms): 10 s on 4 vCPUs (Intel Xeon).", "r²SCAN single point, 8 runs: from 6 s (4 atoms, 600 k-points, light settings) to 20 s (8 atoms, 300 k-points, spin-polarised, light settings) on 4 vCPUs (Intel Xeon), summing to 80 s.", "r²SCAN relaxation (4 atoms, 600 k-points, 6 steps): 10 s on 4 vCPUs (Intel Xeon).", "r²SCAN relaxation (4 atoms, 3,456 k-points, 5 steps): 8 s on 16 vCPUs (AMD EPYC).", "r²SCAN single point with band energies (4 atoms, 800 k-points, bands at 301 k-points): 10 s on 4 vCPUs (Intel Xeon).", "r²SCAN single point with density of states (4 atoms, 14×14×14 k-mesh): 11 s on 4 vCPUs (Intel Xeon).", "r²SCAN+SOC single point with density of states (4 atoms, 14×14×14 k-mesh): 11 s on 16 vCPUs (AMD EPYC).", "Together these used 13 vCPU-minutes."]}}